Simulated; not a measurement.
{"formula": "V5CoRu6", "space_group": "Cmmm", "property": "orbital make-up of the electronic states", "method": {"name": "r²SCAN, with Löwdin's projections of the states", "program": "our DFT code", "known_error": "In our tests on 61 crystals, our DFT code and VASP agreed within 0.05 eV on a centre and 1 point on a share nine times in ten, but another choice of orbitals often changes a share by 10 to 60% of itself, and typically moves a centre by 0.1 eV, or by 0.3 for an early metal's d and 0.7 for a metal's p."}, "notes": ["Our DFT code projects the states on free atoms' orbitals, made orthogonal by Löwdin's method, and our own script averages over energy, so counts and shares are approximate.", "A shell's centre is the mean energy of the middle 80% of its filled states, over all its element's atoms, and its marks are the means around their 10% and 90% points. Its count includes its share of the bonds, so a formally empty shell has one too.", "Energies are from the Fermi level, and states are counted down to −12 eV, or −17 for V 3d. A shell may have gaps between its marks, so its centre is a mean and needn't be a level. Weight in a distant band can pull a mark far out, and the centre too.", "Densities of states are of both spins, and are converged to about 5%, except beside narrow peaks and in dips. Those at the Fermi level are averaged over about 0.1 eV, so beside a steep edge they take in its tail.", "The rest of the states lies in shells that aren't named, such as most elements' outer s, or in no orbital, as between the atoms. Most metals' empty p shells aren't projected on, so their neighbours' counts and shares take in part of that weight.", "The remaining notes are on the crystal's structure and ground state.", "r²SCAN puts the magnetic metals Cr, Fe and Co too low in energy beside many of their compounds, so one that has been made can seem unstable, most of all where that element is among its competing phases.", "r²SCAN can give a metal moments that are too large, or that the real one lacks, and can choose the wrong order."], "values": {"filled_shells": {"V 3d": {"electrons_per_atom": 3.8, "centre_eV": -2.78, "lower_mark_eV": -5.0, "upper_mark_eV": -0.4}, "Co 3d": {"electrons_per_atom": 7.6, "centre_eV": -2.86, "lower_mark_eV": -5.0, "upper_mark_eV": -0.5}, "Ru 4d": {"electrons_per_atom": 7.3, "centre_eV": -3.46, "lower_mark_eV": -5.2, "upper_mark_eV": -1.4}}, "states_at_the_fermi_level_per_eV_per_atom": 0.75, "mean_states_per_eV_per_atom_in_ranges_from_the_fermi_level": {"−1.5 to 0 eV": 0.67, "−0.3 to 0 eV": 0.77, "0 to 0.3 eV": 0.84, "0 to 1.5 eV": 1.68}, "shares_at_the_fermi_level_percent": {"V 3d": 55, "Ru 4d": 29, "Co 3d": 10, "the rest": 7}, "states_at_the_fermi_level_per_eV_per_atom_of_its_element": {"V 3d": 0.98, "Co 3d": 0.89, "Ru 4d": 0.43}}, "structure": {"cell": {"a": 4.227, "b": 12.644, "c": 5.96}, "sites": [["V", "2a", 0, 0, 0], ["V", "4i", 0, 0.3332, 0], ["V", "4j", 0, 0.3402, 0.5], ["Co", "2d", 0, 0, 0.5], ["Ru", "4l", 0, 0.5, 0.2469], ["Ru", "8n", 0, 0.1702, 0.2515]], "relaxed_in": "r²SCAN", "starting_structure": "a calculated one from the Alexandria database"}, "ground_state": {"method": "r²SCAN", "program": "our DFT code", "energy_above_hull_meV_per_atom": 29, "magnetic_order": "ferrimagnetic"}, "notes_on_the_results": {"notes": ["Within 1.5 eV of the Fermi level the density of states, per eV and atom and averaged over about 0.1 eV, is highest (2.25) at +0.85 eV. Within 1.5 eV of the Fermi level it is lowest (0.56) at −0.85 eV."]}, "run_times": {"this_property": ["Our DFT code, r²SCAN single point with density of states (12 atoms, 486 k-points, 2,816-point k-mesh for the density of states, spin-polarised): 2.5 min on 16 vCPUs (Intel Xeon)."]}}